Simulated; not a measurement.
{"formula": "WFeNi2", "space_group": "I4/mmm", "property": "plasma frequency and Fermi velocity", "method": {"name": "r²SCAN", "program": "The DFT code and BoltzTraP2 26.3.1", "known_error": "In our tests on 28 metals, its plasma frequencies missed the measured ones by 13% in the median and were mostly too high, most of all in the magnets Fe and FeSn, at 1.7 and 2.6 times the measured."}, "notes": ["BoltzTraP2 interpolated the bands from 380 irreducible k-points. The sums over the Fermi surface are at 300 K, without spin–orbit coupling. The plasma frequency is Drude's, unscreened. All electrons are taken to have one mean free path λ, which isn't calculated. Correlations that make electrons heavier are left out.", "These are the figures of the magnetic order that is given, and can change much with that order.", "The remaining notes are on the crystal's structure and ground state.", "r²SCAN puts the magnetic metals Cr, Fe and Co too low in energy beside many of their compounds, so one that has been made can seem unstable, most of all where that element is among its competing phases.", "r²SCAN can give a metal moments that are too large, or that the real one lacks, and can choose the wrong order."], "structure": {"cell": {"a": 3.611, "c": 7.33}, "sites": [["W", "2a", 0, 0, 0], ["Fe", "2b", 0, 0, 0.5], ["Ni", "4d", 0, 0.5, 0.25]], "relaxed_in": "r²SCAN", "starting_structure": "a calculated one from the Alexandria database"}, "values": {"plasma_frequency_eV": 4.12, "rms_fermi_velocity_1e5_m_per_s": 3.45, "resistivity_times_mean_free_path_1e-16_ohm_m2": 11.1, "lowest_plasma_frequency_eV": 3.86, "highest_plasma_frequency_eV": 4.25, "resistivity_times_mean_free_path_along_best_axis_1e-16_ohm_m2": 10.5, "resistivity_times_mean_free_path_along_worst_axis_1e-16_ohm_m2": 12.7, "spin_polarisation_of_current_percent": -33}, "ground_state": {"method": "r²SCAN", "program": "dft", "energy_above_hull_meV_per_atom": 156, "magnetic_order": "ferromagnetic"}, "notes_on_the_results": {"notes": ["The plasma frequency is 4.25 eV in the ab plane and 3.86 along c, with a root mean square of 4.12.", "The resistivity times λ is 10.5 × 10⁻¹⁶ Ω m² in the ab plane and 12.7 along c, with a harmonic mean of 11.1.", "The mean plasma frequency is 2.39 eV for the majority spin and 3.36 eV for the minority spin, which add in squares. In these sums the two spins have 0.19 and 0.46 states per eV and atom, with root-mean-square velocities of 3.69 and 3.34 × 10⁵ m/s. With one relaxation time, the current's spin polarisation is 33%, in favour of the minority spin."]}, "run_times": {"this_property": ["r²SCAN single point with band energies, 3 runs (4 atoms, 4,800 k-points, spin-polarised): from 13 s (bands at 153 k-points) to 16 s (bands at 320 k-points) on 16 vCPUs (AMD EPYC), summing to 43 s.", "BoltzTraP2, band interpolation and Boltzmann transport, 2 runs (4 atoms, 10 bands): 11 s (153 irreducible k-points) and 11 s (380 irreducible k-points) on 4 vCPUs (AMD EPYC).", "Together these used 13 vCPU-minutes."]}}